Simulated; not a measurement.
{"formula": "NaLi2CoH6", "space_group": "P-3m1", "property": "orbital make-up of the electronic states", "method": {"name": "r²SCAN, with Löwdin's projections of the states", "program": "our DFT code", "known_error": "In our tests on 61 crystals, our DFT code and VASP agreed within 0.05 eV on a centre and 1 point on a share nine times in ten, but another choice of orbitals often changes a share by 10 to 60% of itself, and typically moves a centre by 0.1 eV, or by 0.3 for an early metal's d and 0.7 for a metal's p."}, "notes": ["Our DFT code projects the states on free atoms' orbitals, made orthogonal by Löwdin's method, and our own script averages over energy, so counts and shares are approximate.", "A shell's centre is the mean energy of the middle 80% of its filled states, over all its element's atoms, and its marks are the means around their 10% and 90% points. Its count includes its share of the bonds, so a formally empty shell has one too.", "Energies are from the valence-band top, and states are counted down to −12 eV. A shell may have gaps between its marks, so its centre is a mean and needn't be a level. Weight in a distant band can pull a mark far out, and the centre too.", "The shares of the highest filled and the lowest empty state are means over any states that are degenerate with them. Those within 0.3 eV can differ, since a flatter band nearby can outweigh that state.", "The rest of the states lies in shells that aren't named, such as most elements' outer s, or in no orbital, as between the atoms. Most metals' empty p shells aren't projected on, so their neighbours' counts and shares take in part of that weight.", "The remaining notes are on the crystal's structure and ground state.", "The gap in r²SCAN is typically 20 to 30% too narrow, by our tests."], "structure": {"cell": {"a": 4.63, "c": 5.579}, "sites": [["Na", "1a", 0, 0, 0], ["Li", "2d", "1/3", "2/3", 0.4391], ["Co", "1b", 0, 0, 0.5], ["H", "6i", 0.1541, 0.8459, 0.6611]], "relaxed_in": "r²SCAN", "starting_structure": "a calculated one from the Alexandria database"}, "values": {"filled_shells": {"Co 3d": {"electrons_per_atom": 8.0, "centre_eV": -0.65, "lower_mark_eV": -2.9, "upper_mark_eV": 0.0}, "H 1s": {"electrons_per_atom": 1.4, "centre_eV": -2.73, "lower_mark_eV": -5.5, "upper_mark_eV": -1.5}}, "shares_within_0.3_eV_of_the_valence_band_top_percent": {"Co 3d": 96, "H 1s": 1, "the rest": 3}, "shares_within_0.3_eV_of_the_conduction_band_bottom_percent": {"Co 3d": 40, "H 1s": 32, "the rest": 28}, "shares_of_the_highest_filled_state_percent": {"Co 3d": 98, "the rest": 2}, "shares_of_the_lowest_empty_state_percent": {"Co 3d": 43, "H 1s": 31, "the rest": 26}}, "ground_state": {"method": "r²SCAN", "program": "our DFT code", "energy_above_hull_meV_per_atom": 34, "magnetic_order": "none"}, "run_times": {"this_property": ["Our DFT code, r²SCAN single point with density of states (10 atoms, 180 k-points, 1,960-point k-mesh for the density of states): 3 s on 16 vCPUs (AMD EPYC)."]}}